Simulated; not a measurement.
{"subject": "Diffusion of one Co adatom on Ti(0001) under 3% of biaxial compression", "series": ["Adatoms on Ti(0001) under 3% of biaxial compression, in which the adatom changes", "Co adatoms on Ti(0001), under strain, in which the biaxial strain changes"], "substrate": "The cell has Ti₆₄ and one adatom, in 11.26 × 11.26 Å at 60°, and is 22.2 Å high. It was cut from the hcp crystal (a = 2.901 Å in PBEsol, and r²SCAN+rVV10's c/a of 1.580), with close-packed rows along x, and its lowest 32 atoms are held. In PBEsol the slab's moments of over 0.3 μB are all parallel. The clean slab was relaxed in each semilocal method, also from one random shake, after which it distorted by up to 0.34 Å in PBEsol (which lowers the cell by 0.03 eV). Each method keeps its own lowest structure, and the others' began from r²SCAN+rVV10's. No other reconstruction was tried, whatever the real face does.", "method": {"PBEsol": "Plane-wave PAW in the DFT code, with a cutoff of 420 eV (the middle of a smooth one), 3 × 3 k-points centred on Γ, Gaussian smearing of 0.15 eV extrapolated to zero, and a dipole correction. Spin is collinear, with a free moment. Each site and saddle is converged to 0.03 eV/Å on DFT's own forces, and each saddle's DFT curvature along its path is negative or nearly zero, unless a doubt says otherwise. Forces had an SCF tolerance of 1e-6 eV an atom, which is looser than the default. Each energy had the default, and the program's search for lower electronic states. In a magnetic slab that search keeps the order of the slab's moments.", "r²SCAN+rVV10": "Converged in the same way at its own lattice constant (+0.9%), with a cutoff of 510 eV. PBEsol's points didn't give its barriers, so it had a search of its own, from those paths.", "RPBE": "Converged in the same way at its own lattice constant (+2.3%), with a cutoff of 420 eV. Its points began at PBEsol's, and it had no search of its own for other sites or paths.", "search": "The learned potential PET-OMat-S v1.0.0 and then PET-OMAD-S v1.0.0, corrected to this case's 142 PBEsol points, proposed the structures. From 25 unlike places it found 6 sites and traced 12 paths between sites, and 6 exchanges with one surface atom, of which DFT followed the lowest if it came within about 0.6 eV of the hops. Every energy here is DFT's, but which sites a saddle joins, and the stability of each point in other directions, rest on that corrected potential. An exchange that DFT didn't follow can still end far below the adatom's lowest site.", "left_out": "The energies have no zero-point or thermal part, and no spin–orbit coupling. The cell is neutral, and the surface has no defects but those named."}, "known_errors": ["No measurement on a strained, capped, alloyed or partly covered metal was compared. Against 87 measured barriers on flat faces, mostly of metals, r²SCAN+rVV10's median error is 26% (0.08 eV), more often too high than too low, which misses our mark of 20%. Between cases that share an adatom or a substrate and differ by over 0.1 eV, it has the right order in 169 of 186 pairs, with a mean error of 47% of the mean difference. The measurements have errors too, and those of different laboratories sometimes differ severalfold. On the 67 that all three have, the median errors are 25% in r²SCAN+rVV10, 26% in PBEsol and 19% in RPBE.", "Against 26 measured adsorption energies of metal atoms, nearly all on metals, r²SCAN+rVV10's median error is 26% (0.53 eV; always guessing the measured median gives 15%), and it binds too strongly in 21. That misses our mark of 10%.", "A harder search from other starts, begun on another potential, was made for 24 random cases of this sort. It changed none of 31 barriers by over 0.03 eV, and 2 more had a value in only one of the searches. Rearranged structures are only met by chance, and it met one over 0.1 eV below the usual search's lowest in 1 of those cases. In one its lowest site was 1.6 eV (20%) higher.", "In 15 random cases on flat metals, two more layers with a finer k-mesh and more vacuum changed barriers by a mean of 0.01 eV (2% of their mean size) and at most 0.03 eV, and adsorption energies by a mean of 0.04 eV (1% or less of their mean size) and at most 0.14 eV. In 1 case the larger cell gave no barrier. In one more the two cells' lowest sites were unlike structures, 2.8 eV apart.", "In 11 random cases on flat metals, a wider cell changed barriers by a mean of 0.01 eV (3% of their mean size) and at most 0.07 eV, and adsorption energies by a mean of 0.04 eV (1% of their mean size) and at most 0.11 eV. In one more the two cells' lowest sites were unlike structures, 1.1 eV apart."], "meanings": "An adsorption energy is from the clean slab and the free atom, and is negative where the atom binds. A barrier for hopping is the highest saddle on the lowest route that was found from the adatom's lowest site to a copy of it, less that site's energy. A structure counts as rearranged, and not as a site, if an atom of the slab has left its place, or if the adatom lies over 2 Å below where it would touch the slab from above (by covalent radii).", "doubts": ["Some of these results are doubtful; see the notes after them."], "energies_eV": {"barrier for hopping, in the easiest direction": {"PBEsol": 0.275, "r²SCAN+rVV10": 0.098, "RPBE": 0.214}, "adsorption energy": {"PBEsol": -5.868, "r²SCAN+rVV10": -4.313, "RPBE": -4.376}}, "agreement_between_methods": ["The barrier for hopping spans 0.177 eV among these 3 methods, or 90% of their mean size.", "The adsorption energy spans 1.555 eV among these 3 methods, or 32% of their mean size.", "They agree on the sign of each energy that more than one of them gives."], "rates_per_second": {"about": "At 25, 100, 250 and 400 °C, for crossing one copy of that saddle from the site that its barrier counts from, by transition-state theory with no tunnelling or recrossing. Every method takes PBEsol's prefactors, which treat the adatom alone, on a held slab, as a quantum harmonic oscillator. The prefactors haven't been checked against measurements, and an error of 0.1 eV in a barrier changes a rate 49-fold at 25 °C and 5.6-fold at 400 °C.", "hopping, in the easiest direction": {"prefactor": "2.7e12, 2.7e12, 2.6e12, 2.6e12 (from vibrations of 2.9, 3.0 and 7.4 THz at the site, and 3.4 and 7.2 THz across the saddle)", "note": "The barrier is under 3 kT from 250 °C in r²SCAN+rVV10. The motion is then no longer by separate hops, and the rate is only a scale.", "PBEsol": "6.0e7, 5.1e8, 5.9e9, 2.3e10", "r²SCAN+rVV10": "5.9e10, 1.3e11, 3.0e11, 4.9e11", "RPBE": "6.4e8, 3.4e9, 2.3e10, 6.6e10", "fastest_over_slowest": "9.8e2, 2.5e2, 51, 21"}}, "routes_in_PBEsol": {"barrier for hopping, in the easiest direction": "Routes of this height span the whole plane. On the corrected potential one of them has 6 moves, of 2.9, 2.8, 2.8, 2.8, 2.8 and 2.8 Å, and advances by (-11.3, 0.0) Å."}, "sites_and_saddles_in_PBEsol": {"lowest site": {"place": "an fcc hollow (above no atom of the second layer)", "nearest_neighbours_A": "1 Ti at 2.26, 2 Ti at 2.27", "height_over_the_clean_slab's_outermost_atom_A": 1.14, "most_displaced_atom_of_the_slab": "Ti, by 0.38 Å", "adatom's_Hirshfeld_moment_muB_along_the_top_layer's": 0.0, "change_in_the_work_function_eV": 0.0, "atoms_around_the_adatom_A": "Co 0.00 0.00 0.00; Ti -1.39 0.81 -1.59; Ti 0.02 -1.62 -1.59; Ti 1.42 0.81 -1.58; Ti -2.71 -1.58 -1.29; Ti 0.01 3.15 -1.31; Ti 2.76 -1.58 -1.31; Ti -1.42 -0.83 -3.76; Ti 0.02 1.66 -3.76; Ti 1.45 -0.83 -3.76"}, "saddle of the hop": {"energy_over_the_lowest_site_eV": 0.275, "place": "0.5 Å from an hcp hollow (above an atom of the second layer)", "nearest_neighbours_A": "1 Ti at 2.15, 2 Ti at 2.37", "height_over_the_clean_slab's_outermost_atom_A": 1.19, "most_displaced_atom_of_the_slab": "Ti, by 0.36 Å", "adatom's_Hirshfeld_moment_muB_along_the_top_layer's": -0.01, "change_in_the_work_function_eV": 0.02, "adatom's_rough_share_of_the_motion_along_the_path": 0.75, "atoms_around_the_adatom_A": "Co 0.00 0.00 0.00; Ti 0.01 1.16 -1.81; Ti -1.34 -1.29 -1.46; Ti 1.35 -1.29 -1.46; Ti 2.74 1.12 -1.23; Ti -2.74 1.12 -1.27; Ti 0.01 -0.62 -3.87; Ti 0.01 -3.80 -1.56; Ti -1.43 3.62 -1.48; Ti 1.47 3.60 -1.50"}, "other site 1": {"energy_over_the_lowest_site_eV": 0.0, "place": "an fcc hollow (above no atom of the second layer)", "nearest_neighbours_A": "1 Ti at 2.26, 1 Ti at 2.27, 1 Ti at 2.28", "height_over_the_clean_slab's_outermost_atom_A": 1.14, "most_displaced_atom_of_the_slab": "Ti, by 0.44 Å", "adatom's_Hirshfeld_moment_muB_along_the_top_layer's": 0.0, "change_in_the_work_function_eV": 0.0, "atoms_around_the_adatom_A": "Co 0.00 0.00 0.00; Ti -1.38 0.82 -1.60; Ti 0.03 -1.62 -1.59; Ti 1.43 0.82 -1.58; Ti -2.70 -1.57 -1.29; Ti 0.02 3.16 -1.30; Ti 2.76 -1.57 -1.31; Ti -1.41 -0.82 -3.76; Ti 0.03 1.67 -3.76; Ti 1.46 -0.81 -3.76"}, "other site 2": {"energy_over_the_lowest_site_eV": 0.0, "place": "an fcc hollow (above no atom of the second layer)", "nearest_neighbours_A": "1 Ti at 2.26, 1 Ti at 2.27, 1 Ti at 2.28", "height_over_the_clean_slab's_outermost_atom_A": 1.14, "most_displaced_atom_of_the_slab": "Ti, by 0.25 Å", "adatom's_Hirshfeld_moment_muB_along_the_top_layer's": 0.0, "change_in_the_work_function_eV": 0.0, "atoms_around_the_adatom_A": "Co 0.00 0.00 0.00; Ti 1.37 0.82 -1.60; Ti -0.04 -1.62 -1.59; Ti -1.44 0.81 -1.57; Ti 2.68 -1.56 -1.29; Ti -0.04 3.16 -1.31; Ti -2.78 -1.58 -1.31; Ti 1.39 -0.82 -3.77; Ti -0.05 1.66 -3.76; Ti -1.48 -0.82 -3.76"}, "other site 3": {"energy_over_the_lowest_site_eV": 0.0, "place": "an fcc hollow (above no atom of the second layer)", "nearest_neighbours_A": "1 Ti at 2.26, 2 Ti at 2.27", "height_over_the_clean_slab's_outermost_atom_A": 1.14, "most_displaced_atom_of_the_slab": "Ti, by 0.44 Å", "adatom's_Hirshfeld_moment_muB_along_the_top_layer's": 0.0, "change_in_the_work_function_eV": 0.0, "atoms_around_the_adatom_A": "Co 0.00 0.00 0.00; Ti 1.39 0.80 -1.59; Ti -1.42 0.80 -1.58; Ti -0.02 -1.63 -1.58; Ti -0.02 3.14 -1.29; Ti 2.71 -1.58 -1.29; Ti -2.76 -1.59 -1.32; Ti 1.42 -0.84 -3.76; Ti -0.02 1.65 -3.76; Ti -1.45 -0.84 -3.76"}}, "in_the_other_searches": {"r²SCAN+rVV10": {"lowest site": {"place": "0.3 Å from a bridge", "nearest_neighbours_A": "1 Ti at 2.26, 1 Ti at 2.29, 1 Ti at 2.56", "size_of_the_adatom's_moment_muB": 1.4}, "saddle of the easiest hop": {"place": "0.6 Å from an hcp hollow (above an atom of the second layer)", "nearest_neighbours_A": "1 Ti at 2.22, 2 Ti at 2.51", "size_of_the_adatom's_moment_muB": 1.75}}}, "clean_surface": {"work_function_eV": {"PBEsol": 4.47, "r²SCAN+rVV10": 4.09, "RPBE": 4.13}, "top_layer's_d_band_centre_from_the_Fermi_level_eV": {"PBEsol": {"Ti": 1.12}}, "largest_Hirshfeld_moment_of_an_atom_muB": {"PBEsol": 0.34, "r²SCAN+rVV10": 1.49, "RPBE": 1.03}}, "free_atom": {"moment_muB": {"PBEsol": 3.0, "r²SCAN+rVV10": 3.0, "RPBE": 3.0}}, "notes_on_the_results": {"doubts": ["At the lowest site an atom far from the adatom has moved by 0.4 Å, so its energy probably depends on the cell's size.", "At the other site 3 an atom far from the adatom has moved by 0.4 Å, so its energy probably depends on the cell's size.", "For the lowest site, saddle of the hop, other site 1, other site 2, other site 3 and clean slab, the program warned in PBEsol that it couldn't confirm the electronic state as the lowest.", "The methods give the adatom unlike spins at its lowest site, with 0.0 μB in PBEsol, 1.4 μB in r²SCAN+rVV10 and 0.3 μB in RPBE.", "The clean slab takes another structure in PBEsol than in r²SCAN+rVV10, so their values are for unlike surfaces."]}, "run_times": ["r²SCAN+rVV10 relaxation of a bulk metal in the DFT code (2 atoms): 12 s on 8 vCPUs (AMD EPYC).", "r²SCAN+rVV10 relaxation of a clean slab (64 atoms): 1,683 s on 16 vCPUs (AMD EPYC).", "PBEsol relaxation of a bulk metal in the DFT code (2 atoms): 9 s on 8 vCPUs (AMD EPYC).", "PBEsol relaxation of a clean slab, 2 runs (64 atoms): 147 to 1,317 s each on 16 vCPUs (Intel Xeon).", "search for sites and paths on the learned potential PET-OMat-S v1.0.0 (65 atoms): 546 s on 8 vCPUs (AMD EPYC).", "PBEsol single points that steer the search in the DFT code, 31 runs (65 atoms): 251 to 1,889 s each on 16 vCPUs (AMD EPYC, AMD EPYC 9755, Intel Xeon, Intel Xeon 6975P-C).", "search for sites and paths on the learned potential PET-OMAD-S v1.0.0, corrected to the DFT points so far, 4 runs (65 atoms): 318 to 515 s each on 16 vCPUs (AMD EPYC).", "PBEsol points that settle a minimum, and its search for lower states, in the DFT code, 8 runs (65 atoms): 808 to 1,940 s each on 16 vCPUs (AMD EPYC, Intel Xeon).", "PBEsol points that settle a saddle, and its search for lower states, in the DFT code, 14 runs (65 atoms): 890 to 2,830 s each on 16 vCPUs (AMD EPYC, Intel Xeon).", "search for sites and paths on the learned potential PET-OMAD-S v1.0.0, corrected to the DFT points so far, 5 runs (65 atoms): 171 to 462 s each on 8 vCPUs (AMD EPYC).", "PBEsol single point of a clean slab, with the search for lower states, in the DFT code (64 atoms): 694 s on 16 vCPUs (Intel Xeon).", "PBEsol states of a free atom in the DFT code (1 atoms): 26 s on 8 vCPUs (AMD EPYC).", "PBEsol single points for the adatom's vibrations in the DFT code, 2 runs (65 atoms): 317 to 354 s each on 16 vCPUs (AMD EPYC).", "r²SCAN+rVV10 single point of a clean slab, with the search for lower states, in the DFT code (64 atoms): 533 s on 16 vCPUs (AMD EPYC).", "r²SCAN+rVV10 states of a free atom in the DFT code (1 atoms): 152 s on 8 vCPUs (AMD EPYC).", "r²SCAN+rVV10 points that settle a saddle, and its search for lower states, in the DFT code, 5 runs (65 atoms): 1,476 to 3,345 s each on 16 vCPUs (AMD EPYC, Intel Xeon).", "r²SCAN+rVV10 points that settle a minimum, and its search for lower states, in the DFT code, 3 runs (65 atoms): 1,819 to 2,822 s each on 16 vCPUs (AMD EPYC, Intel Xeon).", "r²SCAN+rVV10 single points that steer the search in the DFT code (65 atoms): 664 s on 16 vCPUs (Intel Xeon).", "RPBE relaxation of a bulk metal in the DFT code (2 atoms): 9 s on 8 vCPUs (AMD EPYC).", "RPBE relaxation of a clean slab, 2 runs (64 atoms): 71 to 881 s each on 16 vCPUs (Intel Xeon, Intel Xeon 6975P-C).", "RPBE single point of a clean slab, with the search for lower states, in the DFT code (64 atoms): 1,056 s on 16 vCPUs (AMD EPYC 9755).", "RPBE states of a free atom in the DFT code (1 atoms): 30 s on 8 vCPUs (AMD EPYC).", "RPBE points that settle a saddle, and its search for lower states, in the DFT code, 4 runs (65 atoms): 1,452 to 3,862 s each on 16 vCPUs (AMD EPYC, Intel Xeon).", "RPBE points that settle a minimum, and its search for lower states, in the DFT code, 3 runs (65 atoms): 1,995 to 4,755 s each on 16 vCPUs (Intel Xeon)."]}